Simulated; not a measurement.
{"formula": "Nb3S4", "space_group": "C2/m", "property": "magnetic ground state among collinear orders", "method": {"name": "r²SCAN", "program": "dft", "known_error": "On metals with no moment on V to Ni or in an f shell in our tests, it told rightly whether a magnet has a net moment or is an antiferromagnet in 4 of 7, gave moments to 7 of 18 that have no magnetic order, and made weak magnets' moments several times too large. Its competing phases and elements may have used any of our builds. Put on one zero, their energies agreed within 0.13 meV per atom in nine of ten, but about one magnetic run in fifty ended in another state."}, "notes": ["The moments are spins alone, and a site's is that within a sphere whose radius is about 0.4 of its atom's shortest bond.", "A label such as Nb1 counts that element's sites, in the structure's order.", "r²SCAN can give a metal moments that are too large, or that the real one lacks, and can choose the wrong order."], "caution": "Some of these results are doubtful; see the notes after them.", "values": {"magnetic_order": "antiferromagnetic", "kind_of_order_is_decided_in_this_method": true, "net_moment_μB_per_formula_unit": 0.0, "site_moments_μB": {"Nb1": [0.94, -0.94]}, "list_of_orders": [{"order": "the ground state's order (spins opposed in all of the Nb1–Nb1 pairs at 3.39 Å and all at 6.10 Å)", "energy_meV_per_magnetic_atom": -82}, {"order": "spins opposed in all of the Nb1–Nb1 pairs at 3.39 Å and half at 6.10 Å", "energy_meV_per_magnetic_atom": -79}, {"order": "spins opposed in all of the Nb1–Nb1 pairs at 3.39 Å and none at 6.10 Å", "energy_meV_per_magnetic_atom": -78}, {"order": "spins opposed in half of the Nb1–Nb1 pairs at 3.39 Å and all at 6.10 Å", "energy_meV_per_magnetic_atom": -51}, {"order": "parallel spins", "energy_meV_per_magnetic_atom": 0}]}, "structure": {"cell": {"a": 13.53, "b": 3.369, "c": 6.075, "beta": 114.4}, "sites": [["Nb", "2a", 0, 0, 0], ["Nb", "4i", 0.2585, 0, 0.3182], ["S", "4i", 0.1081, 0, 0.4479], ["S", "4i", 0.3608, 0, 0.0201]], "relaxed_in": "r²SCAN", "starting_structure": "a calculated one from the Alexandria database"}, "ground_state": {"method": "r²SCAN", "program": "dft", "energy_above_hull_meV_per_atom": 52}, "notes_on_the_results": {"notes": ["By their coarse meshes of k-points, the list's energies can be several meV off.", "The crystal lies 52 meV per atom above another structure of this formula, one from the Materials Project in space group P6_3/m.", "Spins are opposed in all of the Nb1–Nb1 pairs at 3.37 Å. The spins form alternating (1 1 −1) layers, 2.9 Å apart.", "This is the lowest state found from ten collinear starts. The list's distances and energies, per magnetic atom, are from rougher runs with fewer k-points, on the structure relaxed from parallel spins. With the two compared states relaxed and with the full k-points, this state lies 90 meV per magnetic atom below parallel spins. The list leaves out further states, from −48 up. The atoms that count as magnetic here are 1/3 of the Nb.", "The ground state's bands, in r²SCAN, touch or overlap only slightly, and that functional can close a real gap."]}}